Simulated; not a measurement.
{"formula": "Sr3Ca2Bi3", "space_group": "P6_3/mcm", "property": "orbital make-up of the electronic states", "method": {"name": "r²SCAN+rVV10, with Löwdin's projections of the states", "program": "our DFT code", "known_error": "In our tests on 61 crystals, our DFT code and VASP agreed within 0.05 eV on a centre and 1 point on a share nine times in ten, but another choice of orbitals often changes a share by 10 to 60% of itself, and typically moves a centre by 0.1 eV, or by 0.3 for an early metal's d and 0.7 for a metal's p."}, "notes": ["Our DFT code projects the states on free atoms' orbitals, made orthogonal by Löwdin's method, and our own script averages over energy, so counts and shares are approximate.", "A shell's centre is the mean energy of the middle 80% of its filled states, over all its element's atoms, and its marks are the means around their 10% and 90% points. Its count includes its share of the bonds, so a formally empty shell has one too.", "Energies are from the Fermi level, and states are counted down to −17 eV. A shell may have gaps between its marks, so its centre is a mean and needn't be a level. Weight in a distant band can pull a mark far out, and the centre too.", "Densities of states are of both spins, and are converged to about 5%, except beside narrow peaks and in dips. Those at the Fermi level are averaged over about 0.1 eV, so beside a steep edge they take in its tail.", "The rest of the states lies in shells that aren't named, such as most elements' outer s, or in no orbital, as between the atoms. Most metals' empty p shells aren't projected on, so their neighbours' counts and shares take in part of that weight.", "The empty d shells of Sr and Ca are projected on for the shares, and not for the counts.", "The d shells of Sr and Ca are wide enough to take in part of the neighbours' states, so their weight at the Fermi level can be too high.", "These states are calculated without spin–orbit coupling, which would split Bi 6p."], "caution": "The crystal's structure or ground state is in some doubt; see the notes after the results.", "structure": {"cell": {"a": 9.513, "c": 7.194}, "sites": [["Sr", "6g", 0.252, 0, 0.25], ["Ca", "4d", "1/3", "2/3", 0], ["Bi", "6g", 0.6069, 0, 0.25]], "relaxed_in": "r²SCAN+rVV10", "starting_structure": "a calculated one, made by putting other elements into a structure from the Materials Project or the Crystallography Open Database and relaxing it with the learned potential PET-OMat"}, "values": {"filled_shells": {"Bi 6s": {"electrons_per_atom": 1.8, "centre_eV": -10.86, "lower_mark_eV": -11.2, "upper_mark_eV": -10.0}, "Bi 6p": {"electrons_per_atom": 4.9, "centre_eV": -2.33, "lower_mark_eV": -3.5, "upper_mark_eV": -1.2}}, "states_at_the_fermi_level_per_eV_per_atom": 0.029, "mean_states_per_eV_per_atom_in_ranges_from_the_fermi_level": {"−1.5 to 0 eV": 0.34, "−0.3 to 0 eV": 0.077, "0 to 0.3 eV": 0.037, "0 to 1.5 eV": 0.63}, "shares_at_the_fermi_level_percent": {"Sr 4d": 65, "Bi 6p": 22, "Ca 3d": 4, "Bi 6s": 1, "the rest": 8}, "states_at_the_fermi_level_per_eV_per_atom_of_its_element": {"Sr 4d": 0.05, "Ca 3d": 0.005, "Bi 6s": 0.001, "Bi 6p": 0.017}}, "ground_state": {"method": "r²SCAN+rVV10", "program": "our DFT code", "energy_above_hull_meV_per_atom": 14, "magnetic_order": "ferromagnetic", "kind_of_order_is_decided_in_this_method": false}, "notes_on_the_results": {"notes": ["Within 1.5 eV of the Fermi level the density of states, per eV and atom and averaged over about 0.1 eV, is highest (1.22) at +1.35 eV. Within 1.5 eV of the Fermi level it is lowest (0.020) at +0.05 eV.", "The remaining notes are on the crystal's structure and ground state.", "The magnetic order is undecided, since a rougher run with opposed spins, which are slight within the atomic spheres, ended near or below parallel spins and wasn't followed up. DFT often gives a metal weak moments that the real one lacks, so this one's may not be real.", "The ground state's bands, in r²SCAN+rVV10, touch or overlap only slightly, and that functional can close a real gap."]}, "run_times": {"this_property": ["Our DFT code, r²SCAN+rVV10 single point with density of states, 2 runs (16 atoms, 5×5×5 k-mesh, 576-point k-mesh for the density of states, spin-polarised): 85 s to 2.0 min each on 16 vCPUs (AMD EPYC).", "Of these, the runs added for the analysis of the shells (methods run: r²SCAN+rVV10) used 33 vCPU-minutes.", "Of these, the runs added for the analysis of the Fermi level (methods run: r²SCAN+rVV10) used 23 vCPU-minutes.", "A calculation may also rest on runs that weren't added for it."]}}